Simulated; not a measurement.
{"formula": "Ni9GaAs2", "space_group": "P4/mmm", "property": "relaxed structure and formation energy", "method": {"name": "r²SCAN", "program": "dft", "known_error": "On alloys and other crystals with few anions or none in our tests, it missed measured formation enthalpies by 0.05 eV per atom and volumes by 1.5% on average. Its competing phases and elements may have used any of our builds. Put on one zero, their energies agreed within 0.13 meV per atom in nine of ten, but about one magnetic run in fifty ended in another state."}, "notes": ["A learned potential took the relaxation's first steps, and DFT finished it. No distortion of lower symmetry was looked for, except any that an order of spins or orbitals brings, so the crystal may be unstable against one.", "The hull is built from a list of measured and predicted phases of these elements, in the same method. Most of those were relaxed by a learned potential and then loosely by DFT, which in a few left the potential's cell as it was.", "In our tests the cohesive energies of 22 transition metals missed by 0.4 eV per atom on average, and a compound carries its elements' errors in proportion.", "The states at the Fermi level are averaged over about 0.1 eV.", "A label such as Ni1 counts that element's sites, in the structure's order.", "Our list of phases has no other structure of this formula, so none was compared."], "values": {"formation_energy_eV_per_atom": -0.192, "energy_above_hull_meV_per_atom": 37, "cohesive_energy_eV_per_atom": 4.4, "band_gap_eV": 0.0, "states_at_fermi_level_per_eV_per_atom": 0.46, "unenhanced_sommerfeld_coefficient_mJ_per_K2_per_mol_of_atoms": 1.08, "density_g_per_cm3": 9.31, "volume_Å3_per_atom": 11.11, "magnetic_order": "none", "dimensions_of_bonding": 3, "is_polar": false, "nearest_neighbours_Å": {"Ni–As": 2.46, "Ni–Ni": 2.48, "Ni–Ga": 2.5}, "neighbours": {"Ni1": "4 Ga at 2.50 Å and 8 Ni at 2.52 Å [cuboctahedron]", "Ni2": "8 Ni (4 at 2.48 and 4 at 2.50 Å) and 4 As at 2.54 Å", "Ni3": "8 Ni (4 at 2.48 and 4 at 2.51 Å) and 4 As at 2.51 Å", "Ni4": "2 As at 2.46 Å, 8 Ni (4 at 2.50, 2 at 2.51 and 2 at 2.52 Å) and 2 Ga at 2.52 Å", "Ga": "12 Ni (4 at 2.50 and 8 at 2.52 Å) [cuboctahedron]", "As": "12 Ni (4 at 2.46, 4 at 2.51 and 4 at 2.54 Å) [AsNi₁₂ cuboctahedron]"}, "shortest_distances_of_other_pairs_Å": {"Ga–Ga": 3.54}, "lowest_mixture_of_other_formulas": [{"formula": "Ni5GaAs", "space_group": "P4/mmm", "share_of_atoms": 0.583, "formation_energy_eV_per_atom": -0.284, "structure_is_by_analogy": true}, {"formula": "Ni12As5", "space_group": "I4/m", "share_of_atoms": 0.283, "formation_energy_eV_per_atom": -0.224, "structure_is_by_analogy": true}, {"formula": "Ni", "share_of_atoms": 0.133}], "energy_above_that_mixture_meV_per_atom": 37}, "structure": {"cell": {"a": 3.542, "c": 10.629}, "sites": [["Ni", "1a", 0, 0, 0], ["Ni", "2e", 0, 0.5, 0.5], ["Ni", "2g", 0, 0, 0.3361], ["Ni", "4i", 0, 0.5, 0.1682], ["Ga", "1c", 0.5, 0.5, 0], ["As", "2h", 0.5, 0.5, 0.3289]], "relaxed_in": "r²SCAN", "before_relaxation": {"source": "a calculated one from the Alexandria database", "space_group": "P4/mmm", "cell": {"a": 3.585, "c": 10.76}, "sites": [["Ni", "1a", 0, 0, 0], ["Ni", "2e", 0, 0.5, 0.5], ["Ni", "2g", 0, 0, 0.336], ["Ni", "4i", 0, 0.5, 0.1681], ["Ga", "1c", 0.5, 0.5, 0], ["As", "2h", 0.5, 0.5, 0.3289]]}}, "notes_on_the_results": {"notes": ["Through their 4 As, Ni2 and Ni3 each share edges with 12 Ni, and corners with 20 Ni (Ni–As–Ni 118 to 178°). Through its 2 As, Ni4 shares edges with 3 Ni, and corners with 16 Ni (Ni–As–Ni 61 to 178°). That count leaves out Ga.", "The formation energy is relative to ferromagnetic fcc Ni, α-Ga and black As (not its usual form).", "The relaxed crystal is itself among the listed phases, one from Alexandria.", "No lower state came from starting with parallel or opposed spins. The first, coarse run had moments, which died in the relaxation."]}, "run_times": {"relaxation_and_ground_state": ["The learned potential PET-OMat, first guess at the structure, which DFT may not use (12 atoms): 14 s on 4 vCPUs (AMD EPYC).", "r²SCAN single point, 12 runs (12 atoms): from 12 s (256 k-points, light settings) to 40 s (256 k-points, spin-polarised, light settings) on 4 vCPUs (AMD EPYC), summing to 5.2 min.", "r²SCAN relaxation, 2 runs (12 atoms, 288 k-points, spin-polarised, 7 steps): 26 to 39 s each on 16 vCPUs (AMD EPYC).", "r²SCAN single point with band energies (12 atoms, 324 k-points, bands at 164 k-points): 10 s on 16 vCPUs (AMD EPYC).", "Together these used 42 vCPU-minutes."]}}